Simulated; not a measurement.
{"formula": "BaCaAl4O8", "space_group": "P-31m", "property": "Bader charges", "method": {"name": "r²SCAN, with Bader's analysis of the density", "program": "our DFT code", "known_error": "In our tests on over 100 crystals, our DFT code's and VASP's mean charges of an element differed by 0.01 e in the median, and by about 0.3 e at most, in perchlorates, where our DFT code's match a calculation with all the electrons."}, "notes": ["A Bader charge is not an oxidation state: in a salt it's usually smaller, and in an alloy it also counts how the atoms share the space.", "Our own script averages the atoms' charges, and gives any maximum of the density on a bond between two like atoms of a non-metal or metalloid to those atoms.", "The remaining notes are on the crystal's structure and ground state.", "The gap in r²SCAN is typically 20 to 30% too narrow, by our tests."], "structure": {"cell": {"a": 5.226, "c": 7.551}, "sites": [["Ba", "1a", 0, 0, 0], ["Ca", "1b", 0, 0, 0.5], ["Al", "4h", "1/3", "2/3", 0.232], ["O", "2c", "1/3", "2/3", 0], ["O", "6k", 0.354, 0, 0.2995]], "relaxed_in": "r²SCAN", "starting_structure": "a calculated one from the Open Quantum Materials Database"}, "values": {"mean_charges_e": {"Ba": 1.58, "Ca": 1.65, "Al": 2.56, "O": -1.68}, "mean_basin_volumes_Å3": {"Ba": 22.3, "Ca": 12.1, "Al": 3.5, "O": 16.3}}, "ground_state": {"method": "r²SCAN", "program": "our DFT code", "energy_above_hull_meV_per_atom": 0, "magnetic_order": "none"}, "run_times": {"this_property": ["Our DFT code, r²SCAN single point with Bader charges (14 atoms, 245 k-points): 12 s on 4 vCPUs (AMD EPYC)."]}}